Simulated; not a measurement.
{"formula": "BN", "space_group": "F-43m", "property": "a dopant's or impurity's charge states, levels and formation energy", "of": {"defect": "Bi on B's site"}, "series": ["Guests on B's site in BN (F-43m)", "Bi on B's site in different crystals"], "results": {"r²SCAN": {"method": {"name": "r²SCAN supercell at one k-point, searched from several starting structures in PBEsol, corrected for its size, and set against HSE06's band edges, with the energies of the states that are stable or nearly so from a larger supercell of 280 atoms", "program": "VASP 6.6.1 for the supercells and the alignment of the band edges, and our DFT code for the host's permittivities, gap in HSE06 and competing phases, with our own scripts for the search, the relaxations and the size correction", "known_error": "As it's run here, against 16 measured levels of s and p elements on a site (12 in Si or Ge), this method was 0.09 eV off on average, or 7% of the gap (34% at worst), where guessing mid-gap is 31% off. That passed our mark. It gave no value for 2 more. The tests of the method as it's run here weren't blind: the calculation, and our rules for which values count, were refined after results on those cases had been seen, though nothing was fitted to them. Formation energies were checked only for 8 interstitial 3d metals in Si, and were 0.43 eV (16%) from measured ones on average, and mostly too low.", "formation_energies": "They are VASP's, all lowered by 0.34 eV, which is our DFT code's difference from it on single points at a charge of +1, each with its own elements. That is because VASP's PAW files here are lighter. The codes' difference can change with the guest's valence and bonds, so at another charge most of that shift may not apply."}, "values": {"host_band_gap_in_HSE06_eV": 5.79, "stable_charges": [2, 1, 0], "transition_levels": [{"charges": "+2/+1", "above_valence_band_eV": 2.65, "below_conduction_band_eV": 3.14}, {"charges": "+1/0", "above_valence_band_eV": 3.97, "below_conduction_band_eV": 1.82}], "formation_energy_with_fermi_level_at_valence_band_top_eV": {"+2": 10.12, "+1": 12.77, "0": 16.73, "-1": 23.32}, "formation_energy_with_fermi_level_in_mid_gap_eV": 15.66, "growth_for_these_energies": {"favours_the_defect": "most", "chemical_potentials_from_elements_at_0_K_eV": {"Bi": 0.0, "B": -1.6}, "in_equilibrium_with": ["elemental Bi", "N₂ gas at 1000 K and 1 bar"]}, "unpaired_electrons": {"+2": 0, "+1": 1, "0": 0}, "capture_of_a_carrier": {"charge_before": 2, "captures": "electron", "zero_phonon_line_eV": 3.14, "relaxation_energy_eV": 0.59, "mean_phonon_energy_meV": 134, "huang_rhys_factor": 4.4, "classical_barrier_to_nonradiative_capture_eV": 2.75, "emission_peak_if_radiative_eV": 2.55, "emission_width_at_300_K_eV": 0.67}}, "bader_charges": {"method": "Bader's partition of r²SCAN's density in our DFT code, on VASP's structures and spins, in units of e. They are usually much smaller than formal charges.", "by_the_cell's_charge": {"+2": {"guest": 2.23, "atom_that_it_replaces": 2.26, "nearest_neighbours": [{"element": "N", "count": 4, "mean_charge": -1.92, "in_the_perfect_crystal": -2.26}]}, "+1": {"guest": 1.94, "atom_that_it_replaces": 2.26, "nearest_neighbours": [{"element": "N", "count": 4, "mean_charge": -2.03, "in_the_perfect_crystal": -2.26}]}, "0": {"guest": 1.69, "atom_that_it_replaces": 2.26, "nearest_neighbours": [{"element": "N", "count": 4, "mean_charge": -2.16, "in_the_perfect_crystal": -2.26}]}}}, "second_code": {"method": "Our DFT code repeated the stable states in r²SCAN as single points on VASP's structures and spins, with its own PAW files and its own energies of the elements. It then searched each for a lower electronic state, with the spin free and the atoms held. The structures, the band edges, any change in a larger supercell and any hydrogen-like estimate are taken from the first calculation, so those aren't checked.", "levels_above_valence_band": {"(+2/+1)": {"VASP_eV": 2.65, "dft_eV": 2.73, "difference_as_percent_of_the_gap": 1.4}, "(+1/0)": {"VASP_eV": 3.97, "dft_eV": 4.03, "difference_as_percent_of_the_gap": 1.0}}, "formation_energy_from_the_elements_in_mid_gap": {"VASP_eV": 17.61, "dft_eV": 17.26, "difference_as_percent": -2.0}, "search_by_charge": {"+2": "It found no state more than 0.05 eV lower.", "+1": "It found no state more than 0.05 eV lower.", "0": "It found no state more than 0.05 eV lower."}}, "g0w0": {"method": "Our DFT code ran G₀W₀ from r²SCAN, without spin–orbit coupling, on the host's own cell, with a k-mesh of 6×6×6, and on the defect's closed shells, with the supercell's 128 sites and one k-point. A closed shell's quasiparticle gives the level with the atoms held, and our own code corrects that for the cell's size, taking its charge as a point. VASP's energy of the relaxation that follows is added where an electron leaves, and subtracted where one arrives. A level that takes several electrons at once is the mean of its steps. These levels weren't converged in the cell's size or checked against measurements, and a d or f level can depend strongly on the functional from which G₀W₀ starts.", "host's_gap_eV": 6.64, "levels": {"(+2/+1)": {"r²SCAN's_level_as_percent_of_HSE06's_gap": 46, "G₀W₀'s_level_above_its_valence_band_eV": 3.0, "as_percent_of_its_gap": 45, "steps": [{"from_charge": 2, "to_charge": 1, "G₀W₀'s_level_with_the_atoms_held_eV": 3.73, "r²SCAN's_relaxation_energy_eV": 0.59, "change_in_a_larger_supercell_eV": -0.14}]}, "(+1/0)": {"r²SCAN's_level_as_percent_of_HSE06's_gap": 69, "G₀W₀'s_level_above_its_valence_band_eV": 4.28, "as_percent_of_its_gap": 64, "steps": [{"from_charge": 0, "to_charge": 1, "G₀W₀'s_level_with_the_atoms_held_eV": 3.97, "r²SCAN's_relaxation_energy_eV": 0.55, "change_in_a_larger_supercell_eV": -0.23}]}}}}, "HSE06": {"method": {"name": "HSE06 supercell at one k-point, with the atoms relaxed from where r²SCAN left them after a search in PBEsol, and corrected for its size, with r²SCAN's changes of energy in a larger supercell of 280 atoms", "program": "Our DFT code, after the semilocal runs in VASP 6.6.1, with our own scripts for the search, the relaxations and the size correction", "known_error": "As it's run here, against 18 measured levels of s and p elements on a site (13 in Si or Ge), this method was 0.08 eV off on average, or 9% of the gap (36% at worst), and mostly too high, where guessing mid-gap is 32% off. That passed our mark. The tests of the method as it's run here weren't blind: the calculation, and our rules for which values count, were refined after results on those cases had been seen, though nothing was fitted to them."}, "values": {"host_band_gap_eV": 5.79, "stable_charges": [2, 1, 0], "transition_levels": [{"charges": "+2/+1", "above_valence_band_eV": 2.73, "below_conduction_band_eV": 3.06}, {"charges": "+1/0", "above_valence_band_eV": 3.96, "below_conduction_band_eV": 1.83}], "capture_of_a_carrier": {"charge_before": 2, "captures": "electron", "zero_phonon_line_eV": 3.06, "relaxation_energy_eV": 0.61, "mean_phonon_energy_meV": 135, "huang_rhys_factor": 4.5, "classical_barrier_to_nonradiative_capture_eV": 2.44, "emission_peak_if_radiative_eV": 2.45, "emission_width_at_300_K_eV": 0.68}}}, "DD-RSH-CAM": {"method": {"name": "DD-RSH-CAM supercell at one k-point, with the atoms relaxed from where r²SCAN left them after a search in PBEsol, and corrected for its size, with r²SCAN's changes of energy in a larger supercell of 280 atoms", "program": "Our DFT code, after the semilocal runs in VASP 6.6.1, with our own scripts for the search, the relaxations and the size correction", "known_error": "As it's run here, against 16 measured levels of s and p elements on a site (13 in Si or Ge), this method was 0.10 eV off on average, or 10% of the gap (42% at worst), and mostly too high, where guessing mid-gap is 31% off. That passed our mark. It gave no value for 2 more. The tests of the method as it's run here weren't blind: the calculation, and our rules for which values count, were refined after results on those cases had been seen, though nothing was fitted to them."}, "values": {"host_band_gap_eV": 6.54, "stable_charges": [2, 1, 0], "transition_levels": [{"charges": "+2/+1", "above_valence_band_eV": 3.3, "below_conduction_band_eV": 3.24}, {"charges": "+1/0", "above_valence_band_eV": 4.57, "below_conduction_band_eV": 1.97}], "capture_of_a_carrier": {"charge_before": 1, "captures": "hole", "zero_phonon_line_eV": 3.3, "relaxation_energy_eV": 0.61, "mean_phonon_energy_meV": 131, "huang_rhys_factor": 4.7, "classical_barrier_to_nonradiative_capture_eV": 2.96, "emission_peak_if_radiative_eV": 2.69, "emission_width_at_300_K_eV": 0.67}}}}, "agreement": "The functionals r²SCAN, HSE06 and DD-RSH-CAM agree that this defect can turn positive (a donor level), and that it is stable at a charge of +2, +1 and 0. A level counts here however deep it is, and needn't dope the crystal. Of the levels that can be compared, (+2/+1) differs most: r²SCAN, HSE06 and DD-RSH-CAM put it 46%, 47% and 50% of the way up their gaps, and differ by 4% of the gap. These results aren't independent: the hybrids start from r²SCAN's structures and spins, or from each other's, and try no other charge, and r²SCAN takes HSE06's band edges.", "formation_energy_from_the_elements_in_mid_gap": {"about": "The guest comes from its element at 0 K, and any atom that it replaces returns to its own, so no compound limits their chemical potentials. The Fermi level is in the middle of HSE06's gap, and each method has its own lowest charge there. The elements have r²SCAN's structures and magnetic orders in each method, but for weak moments and moves worth under 0.05 eV, and any change that r²SCAN found in a larger supercell is added in each. Unless it's noted otherwise, the r²SCAN and rev-vdW-DF2 values are VASP's, shifted by our DFT code's difference from it on single points in r²SCAN. The HSE06 value comes from the same code and supercells as its levels, with no dispersion forces. The rev-vdW-DF2 value comes from single points in VASP on r²SCAN's structures and spins, at each charge within 0.5 eV of the lowest in r²SCAN. HSE06's and rev-vdW-DF2's formation energies haven't been checked against measurements. The shift of VASP's values is 0.34 eV downwards.", "r²SCAN": {"program": "VASP, shifted towards our DFT code", "charge": 1, "energy_eV": 17.26}, "HSE06": {"program": "our DFT code", "charge": 1, "energy_eV": 17.2, "by_charge_with_fermi_level_at_valence_band_top_eV": {"+2": 11.57, "+1": 14.3, "0": 18.26}}, "rev-vdW-DF2": {"program": "VASP, shifted towards our DFT code", "charge": 1, "energy_eV": 17.02}, "agreement": {"on_the_sign": "they agree", "spread_eV": 0.24, "spread_as_percent_of_the_mean_size": 1}}, "explaining_quantities": {"about": "These are for the first supercell, and the charges that came out stable, except those whose energy is only an estimate. Each functional relaxes from the last one's structure, and stops once it's predicted to gain under 8 meV more (16 in r²SCAN, after its first step), so distances may be a few hundredths of an Å off its own minimum, or still the last one's. One k-point can split bonds that should be equal, by as much as 6% for a soft centre in a narrow gap, and so a splitting of that size doesn't show a real distortion. A guest's move off its site may be false too. Orbitals are Kohn–Sham ones at the supercell's one k-point, which misses the band edges, and count from that functional's own valence-band top with no correction for the cell's charge, so they aren't transition levels. The nearest atoms needn't all be bonded.", "host_band_edges_on_r²SCAN's_structure_with_the_mean_potentials_aligned": {"r²SCAN": {"valence_band_top_eV": 0.0, "conduction_band_bottom_eV": 4.98}, "HSE06": {"valence_band_top_eV": -0.7, "conduction_band_bottom_eV": 5.09}}, "host_static_permittivity_in_r²SCAN_principal_values": [6.9, 6.9, 6.9], "r²SCAN": {"moments_and_shares": "within VASP's atomic spheres", "nearest_atoms_of_the_replaced_atom_Å": {"N": [1.56, 1.56, 1.56, 1.56]}, "by_charge": {"+2": {"nearest_atoms_Å": {"N": [1.93, 1.93, 1.93, 1.93]}, "guest_off_its_site_Å": 0.01, "largest_move_of_a_host_atom_Å": 0.37, "the_cell's_moment_μB": 0, "highest_filled_orbital": {"eV": -0.29, "percent_on_the_guest": 0}, "lowest_empty_orbital": {"eV": 2.99, "percent_on_the_guest": 26}}, "+1": {"nearest_atoms_Å": {"N": [1.97, 1.98, 1.98, 1.99]}, "guest_off_its_site_Å": 0.01, "largest_move_of_a_host_atom_Å": 0.42, "the_cell's_moment_μB": 1, "moment_on_the_guest_μB": 0.1, "highest_filled_orbital": {"eV": 2.89, "percent_on_the_guest": 24}, "lowest_empty_orbital": {"eV": 3.89, "percent_on_the_guest": 25}}, "0": {"nearest_atoms_Å": {"N": [2.03, 2.03, 2.03, 2.03]}, "guest_off_its_site_Å": 0.01, "largest_move_of_a_host_atom_Å": 0.47, "the_cell's_moment_μB": 0, "highest_filled_orbital": {"eV": 3.71, "percent_on_the_guest": 23}, "lowest_empty_orbital": {"eV": 5.59, "percent_on_the_guest": 15}}}}, "HSE06": {"moments_and_shares": "Hirshfeld's and Voronoi's, in our DFT code", "nearest_atoms_of_the_replaced_atom_Å": {"N": [1.56, 1.56, 1.56, 1.56]}, "by_charge": {"+2": {"nearest_atoms_Å": {"N": [1.92, 1.91, 1.92, 1.92]}, "guest_off_its_site_Å": 0.01, "largest_move_of_a_host_atom_Å": 0.36, "the_cell's_moment_μB": 0, "highest_filled_orbital": {"eV": -0.33, "percent_on_the_guest": 0}, "lowest_empty_orbital": {"eV": 4.16, "percent_on_the_guest": 26}}, "+1": {"nearest_atoms_Å": {"N": [1.97, 1.97, 1.97, 1.97]}, "guest_off_its_site_Å": 0.0, "largest_move_of_a_host_atom_Å": 0.41, "the_cell's_moment_μB": 1, "moment_on_the_guest_μB": 0.22, "highest_filled_orbital": {"eV": 3.2, "percent_on_the_guest": 25}, "lowest_empty_orbital": {"eV": 4.95, "percent_on_the_guest": 24}}, "0": {"nearest_atoms_Å": {"N": [2.02, 2.02, 2.02, 2.03]}, "guest_off_its_site_Å": 0.02, "largest_move_of_a_host_atom_Å": 0.47, "the_cell's_moment_μB": 0, "highest_filled_orbital": {"eV": 4.0, "percent_on_the_guest": 23}, "lowest_empty_orbital": {"eV": 6.4, "percent_on_the_guest": 5}}}}, "DD-RSH-CAM": {"moments_and_shares": "Hirshfeld's and Voronoi's, in our DFT code", "nearest_atoms_of_the_replaced_atom_Å": {"N": [1.56, 1.56, 1.56, 1.56]}, "by_charge": {"+2": {"nearest_atoms_Å": {"N": [1.91, 1.91, 1.91, 1.92]}, "guest_off_its_site_Å": 0.01, "largest_move_of_a_host_atom_Å": 0.36, "the_cell's_moment_μB": 0, "highest_filled_orbital": {"eV": -0.34, "percent_on_the_guest": 0}, "lowest_empty_orbital": {"eV": 5.16, "percent_on_the_guest": 26}}, "+1": {"nearest_atoms_Å": {"N": [1.97, 1.97, 1.97, 1.97]}, "guest_off_its_site_Å": 0.0, "largest_move_of_a_host_atom_Å": 0.41, "the_cell's_moment_μB": 1, "moment_on_the_guest_μB": 0.21, "highest_filled_orbital": {"eV": 3.34, "percent_on_the_guest": 26}, "lowest_empty_orbital": {"eV": 5.98, "percent_on_the_guest": 24}}, "0": {"nearest_atoms_Å": {"N": [2.01, 2.01, 2.02, 2.02]}, "guest_off_its_site_Å": 0.02, "largest_move_of_a_host_atom_Å": 0.47, "the_cell's_moment_μB": 0, "highest_filled_orbital": {"eV": 4.19, "percent_on_the_guest": 23}, "lowest_empty_orbital": {"eV": 7.18, "percent_on_the_guest": 5}}}}}, "structure": {"host": {"relaxed_in": "r²SCAN", "relaxed_by": "our DFT code", "cell": {"a": 3.61}, "sites": [["B", "4a", 0, 0, 0], ["N", "4c", 0.25, 0.25, 0.25]], "starting_structure": "a measured one from the Crystallography Open Database"}, "defect_in_r²SCAN": {"supercell_vectors_Å": [[-7.219, 0.0, 7.219], [0.0, 7.219, 7.219], [-7.219, 7.219, 0.0]], "the_16_nearest_atoms_from_the_guest_by_charge_Å": {"+2": [["N", -1.11, -1.11, 1.13], ["N", -1.12, 1.12, -1.1], ["N", 1.11, 1.11, 1.13], ["N", 1.12, -1.12, -1.1], ["B", 0.01, -1.89, -1.88], ["B", -1.89, 0.01, -1.88], ["B", 1.89, -0.01, -1.88], ["B", -0.01, 1.89, -1.88], ["B", -1.88, -1.89, 0.02], ["B", 1.89, 1.89, 0.02], ["B", -1.89, 1.89, 0.0], ["B", 1.89, -1.89, 0.0], ["B", 0.01, 1.89, 1.9], ["B", -1.88, -0.01, 1.9], ["B", -0.01, -1.89, 1.9], ["B", 1.89, 0.01, 1.9]], "+1": [["N", 1.14, -1.14, -1.14], ["N", -1.14, -1.13, 1.15], ["N", 1.14, 1.15, 1.15], ["N", -1.15, 1.15, -1.14], ["B", 0.02, -1.87, -1.87], ["B", 1.88, -1.87, -0.02], ["B", 1.88, -0.02, -1.87], ["B", -0.03, -1.87, 1.88], ["B", -1.88, -1.87, 0.03], ["B", -1.88, 0.03, -1.87], ["B", -0.03, 1.89, -1.87], ["B", 1.88, 0.03, 1.89], ["B", 1.88, 1.89, 0.03], ["B", -1.88, 1.89, -0.02], ["B", -1.88, -0.02, 1.89], ["B", 0.02, 1.89, 1.89]], "0": [["N", -1.17, 1.16, -1.18], ["N", 1.18, 1.18, 1.16], ["N", -1.18, -1.18, 1.16], ["N", 1.17, -1.17, -1.18], ["B", 0.05, 1.87, 1.86], ["B", -1.87, 1.87, -0.05], ["B", -1.87, -0.05, 1.86], ["B", 1.87, 0.04, 1.86], ["B", -0.05, -1.88, 1.86], ["B", 1.87, -1.87, -0.05], ["B", 1.88, 1.87, 0.04], ["B", -0.04, 1.87, -1.88], ["B", -1.88, -1.88, 0.04], ["B", -1.87, 0.04, -1.88], ["B", 1.87, -0.05, -1.88], ["B", 0.04, -1.88, -1.88]]}}}, "notes": {"on all the methods": ["Charges from +2 to −2 were calculated, in a supercell of 128 atoms whose images lie 10.2 Å apart. There, at one mean-value k-point, away from Γ, VASP relaxed 28 defect structures with PBEsol, and then, with r²SCAN, the best at each charge that the defect held. A relaxation stops, often at its first step in the second functional, once it is predicted to gain under 4 meV more in the first or 8 meV in the second (16 after its first step), and that gain is counted. One that runs out of steps may have up to 50 meV left. The size correction (after Kumagai and Oba) uses a static permittivity of 6.9. Of the structures in PBEsol, 12 began from random distortions, at charges of +2, +1 and 0. Where PBEsol left other forms near the best there, the lowest few were relaxed in r²SCAN too. That stage found no clearly lower state that is counted.", "Spin–orbit coupling is left out, and could move a level in the 6p shell of Bi by half an eV or more, though hardly one in its 6s shell.", "At a charge of +1 and 0 the larger supercell changed the energy by far more than is usual, so the two cells may have relaxed to different structures, and the energies and levels there are less sure.", "Only the nearest neighbours are listed, so longer bonds may be left out.", "Every value leaves out spin–orbit coupling, which in r²SCAN hardly changes the host's gap.", "The host was relaxed with its symmetry kept. On a coarser k-mesh that both codes took, VASP's gap with the supercell's PAW files differs from our DFT code's in HSE06 by −0.008 eV (−0.1%), and in DD-RSH-CAM by −0.005 eV (−0.1%).", "DD-RSH-CAM's share of exact exchange comes from the electronic permittivity in r²SCAN, and wasn't made self-consistent. Fitted to the screening in the random-phase approximation on r²SCAN's bands, its inverse range is 1.65 Å⁻¹.", "The search can still miss a lower structure. In 91 settled defects of a random sample, twelve further random starting structures at each charge that they held lowered the least energy at some Fermi level by over 0.1 eV in 11, in r²SCAN's first supercell. The median of those falls was 0.4 eV (17% of the gap), and the largest 1.9 eV. Counting unstable charges too, 27 of 424 states fell by over 0.1 eV. This record's values include no such further random structures.", "To scale any error here, 0.1 eV is 1.7% of this crystal's gap in HSE06. The tests and other runs of ours that the methods' notes cite mostly used earlier builds of the programs."], "on r²SCAN": ["Aligned by the mean electrostatic potential, HSE06's valence-band top lies 0.70 eV below r²SCAN's, and its conduction-band bottom 0.11 eV above r²SCAN's, whose gap is 4.98 eV with the supercell's settings. Unless it is said below, a deep level stays put while those edges move, so its depth changes by that edge's shift.", "With r²SCAN, VASP also relaxed the states that are stable or nearly so in a larger supercell, of 280 atoms whose images lie 13.0 Å apart, and corrected them likewise. That changed their energies by −0.41 eV at +2, −0.55 eV at +1 and −0.78 eV at 0. The results include those changes, while the structures and the relaxation that follows a capture are the first cell's. Any other charge takes the change of the nearest one that was repeated. Counting from the valence-band top, the first cell alone gave (+2/+1) at 2.79 eV; (+1/0) at 4.20 eV. A still larger cell might move (+2/+1), (+1/0) and the formation energy by up to as much again, either way.", "At a charge of +2, it has 4 N at 1.93 Å, where B had 4 N at 1.56 Å. At a charge of +1, with one unpaired electron and 89% of the atoms' spin on four N and one Bi, it has 4 N at 1.98 Å, where B had 4 N at 1.56 Å. At a charge of 0, it has 4 N at 2.03 Å, where B had 4 N at 1.56 Å.", "At a charge of +2 the defect can capture an electron from the conduction-band bottom, which frees 3.14 eV. The atoms then move, by 0.5 amu^½ Å in mass-weighted distance, and give 0.59 eV to phonons, so the emission peaks at 2.55 eV. Of that relaxation, 0.18 eV is the correction for the cell's size, mostly for the ions' polarisation beyond it. The motion and its forces are only those within the cell. By the forces that set off that motion, the phonons' mean energy is 134 meV, and so the Huang–Rhys factor is 4.4. That makes the band 0.66 eV wide at half its height in the cold, and 0.67 eV at 300 K. The two states' parabolas cross 2.7 eV up, which is the classical barrier to capture without light. Any error in HSE06's gap passes into these energies. Stiff modes rule the phonons' mean energy, so the Huang–Rhys factor is a lower bound. In our tests of an earlier version of this method in GaN, emission peaks were 0.15 to 0.9 eV too low, or 4 to 26% of its gap.", "With the Fermi level at the valence-band top, the formation energy is 30.36 eV at a charge of −2. By these runs that charge is never stable, and in a larger cell the defect may not keep it.", "N₂ is taken as no richer than at 1000 K and 1 bar, and all else is at 0 K.", "The supercell's shape and volume were held, and the strain around this Bi reaches its images, so the formation energies may be too high or too low.", "At a charge of −1, where it isn't stable, the last carriers may be the band's own, which only so small a cell holds near the defect. The size correction reaches 1.9 eV in the first supercell, so the energy at a charge of +2 is less sure. HSE06 often makes so wide a gap too narrow, by a few tenths of an eV or, in the widest, by over 2 eV, so levels may lie further from one edge or both than is given, and one just inside the true gap may be missed. The edges' error also passes into the formation energies of charged states, and of those with a shallow or localised carrier.", "The chemical potentials rest on energies at 0 K in r²SCAN, by our DFT code, of the elements, the host and any competing phases, each relaxed within its symmetry and searched for lower magnetic states in small cells. Those phases were picked from lists of known and predicted crystals by earlier calculations and learned potentials' estimates, so one may have been missed. Unmeasured cells that seem to be only the host with a little of the guest weren't counted."], "on HSE06": ["Our DFT code then relaxed the perfect cell and five of the defect's structures in HSE06, on the same lattice. The perfect cell's atoms hardly moved. The valence-band top is the perfect cell's highest level, moved by HSE06's step from its k-point to the true top, and the gap of 5.8 eV is HSE06's by our DFT code.", "At each structure's end our DFT code searched for a lower electronic state, with the net spin free. The atoms were held in that search, so it can miss a state that is lower only once they have moved. For the states that count it found none more than 0.03 eV lower.", "With r²SCAN, VASP also relaxed the states that are stable or nearly so in a larger supercell, of 280 atoms whose images lie 13.0 Å apart, and corrected them likewise. That changed their energies by −0.41 eV at +2, −0.55 eV at +1 and −0.78 eV at 0. HSE06 wasn't run in that cell, and its energies at those charges are given the same changes. A still larger cell might move a level by up to as much again, either way. Any other charge takes the change of the nearest one that was repeated.", "As the Fermi level rises through the gap, the defect's charge goes from +2 to +1, then 0. (+2/+1) lies 2.73 eV above the valence-band top and 3.06 eV below the conduction-band bottom. (+1/0) lies 3.96 eV above the valence-band top and 1.83 eV below the conduction-band bottom. No negative state was found to be stable in the gap.", "Counting from the valence-band top, the study from r²SCAN's energies, in the same gap, has (+2/+1) at 2.65 eV; (+1/0) at 3.97 eV.", "At a charge of +2, it has 4 N at 1.92 Å, where B had 4 N at 1.56 Å. At a charge of +1, with one unpaired electron and 85% of the atoms' spin on one Bi and four N, it has 4 N at 1.97 Å, where B had 4 N at 1.56 Å. At a charge of 0, it has 4 N at 2.02 Å, where B had 4 N at 1.56 Å.", "The defect's own relaxation in HSE06 gained 0.03 eV at +2, 0.01 eV at +1, 0.01 eV at 0, 0.02 eV at −1 and 0.04 eV at −2.", "At a charge of +2 the defect can capture an electron from the conduction-band bottom, which frees 3.06 eV. The atoms then move, by 0.5 amu^½ Å in mass-weighted distance, and give 0.61 eV to phonons, so the emission peaks at 2.45 eV. Of that relaxation, 0.18 eV is the correction for the cell's size, mostly for the ions' polarisation beyond it. The motion and its forces are only those within the cell. By the forces that set off that motion, the phonons' mean energy is 135 meV, and so the Huang–Rhys factor is 4.5. That makes the band 0.68 eV wide at half its height in the cold, and 0.68 eV at 300 K. The two states' parabolas cross 2.4 eV up, which is the classical barrier to capture without light. Any error in HSE06's gap passes into these energies. Stiff modes rule the phonons' mean energy, so the Huang–Rhys factor is a lower bound. This hybrid's light, as it's calculated here, wasn't checked against measurement.", "HSE06 often makes so wide a gap too narrow, by a few tenths of an eV or, in the widest, by over 2 eV, so levels may lie further from one edge or both than is given, and one just inside the true gap may be missed."], "on DD-RSH-CAM": ["Our DFT code then relaxed the perfect cell and five of the defect's structures in DD-RSH-CAM, on the same lattice. The perfect cell's atoms hardly moved. The valence-band top is the perfect cell's highest level, moved by DD-RSH-CAM's step from its k-point to the true top, and the gap of 6.5 eV is DD-RSH-CAM's by our DFT code. DD-RSH-CAM's share of exact exchange falls from 100% at short range to 22% at long range, which is the inverse of the crystal's electronic permittivity, and is half way between at 0.3 Å.", "At each structure's end our DFT code searched for a lower electronic state, with the net spin free. The atoms were held in that search, so it can miss a state that is lower only once they have moved. For the states that count it found none more than 0.03 eV lower.", "With r²SCAN, VASP also relaxed the states that are stable or nearly so in a larger supercell, of 280 atoms whose images lie 13.0 Å apart, and corrected them likewise. That changed their energies by −0.41 eV at +2, −0.55 eV at +1 and −0.78 eV at 0. DD-RSH-CAM wasn't run in that cell, and its energies at those charges are given the same changes. A still larger cell might move a level by up to as much again, either way. Any other charge takes the change of the nearest one that was repeated.", "As the Fermi level rises through the gap, the defect's charge goes from +2 to +1, then 0. (+2/+1) lies 3.30 eV above the valence-band top and 3.24 eV below the conduction-band bottom. (+1/0) lies 4.57 eV above the valence-band top and 1.97 eV below the conduction-band bottom. No negative state was found to be stable in the gap (though the crossing (0/−1) lies only 0.38 eV inside the conduction band).", "Counting from the valence-band top, the study from r²SCAN's energies, in HSE06's gap of 5.8 eV, has (+2/+1) at 2.65 eV; (+1/0) at 3.97 eV. That puts (+2/+1) 3.14 eV and (+1/0) 1.82 eV below HSE06's conduction-band bottom.", "At a charge of +2, it has 4 N at 1.92 Å, where B had 4 N at 1.56 Å. At a charge of +1, with one unpaired electron and 86% of the atoms' spin on one Bi and four N, it has 4 N at 1.97 Å, where B had 4 N at 1.56 Å. At a charge of 0, it has 4 N at 2.02 Å, where B had 4 N at 1.56 Å.", "The defect's own relaxation in DD-RSH-CAM gained 0.03 eV at +2, 0.02 eV at +1, 0.02 eV at 0, 0.03 eV at −1 and 0.05 eV at −2.", "At a charge of +1 the defect can capture a hole from the valence-band top, which frees 3.30 eV. The atoms then move, by 0.5 amu^½ Å in mass-weighted distance, and give 0.61 eV to phonons, so the emission peaks at 2.69 eV. Of that relaxation, 0.17 eV is the correction for the cell's size, mostly for the ions' polarisation beyond it. The motion and its forces are only those within the cell. By the forces that set off that motion, the phonons' mean energy is 131 meV, and so the Huang–Rhys factor is 4.7. That makes the band 0.67 eV wide at half its height in the cold, and 0.67 eV at 300 K. The two states' parabolas cross 3.0 eV up, which is the classical barrier to capture without light. Any error in DD-RSH-CAM's gap passes into these energies. Stiff modes rule the phonons' mean energy, so the Huang–Rhys factor is a lower bound. This hybrid's light, as it's calculated here, wasn't checked against measurement."]}, "run_times": ["HSE06 single point, with a search for lower states, in our DFT code, 2 runs (128 atoms): 213 to 215 s each on 8 vCPUs (AMD EPYC).", "HSE06 relaxation, with a search for lower states, in our DFT code, 6 runs (128 atoms): 81 to 1,310 s each on 8 vCPUs (AMD EPYC, Intel Xeon).", "HSE06 band edges of the host in our DFT code (2 atoms): 5 s on 16 vCPUs (AMD EPYC).", "DD-RSH-CAM single point, with a search for lower states, in our DFT code, 2 runs (128 atoms): 147 to 271 s each on 8 vCPUs (AMD EPYC).", "DD-RSH-CAM relaxation, with a search for lower states, in our DFT code, 6 runs (128 atoms): 178 to 2,135 s each on 8 vCPUs (AMD EPYC, Intel Xeon).", "DD-RSH-CAM band edges of the host in our DFT code (2 atoms): 8 s on 16 vCPUs (AMD EPYC).", "HSE06 single point of a reference in our DFT code, 2 runs (2 to 12 atoms): 19 to 55 s each on 8 vCPUs (AMD EPYC, Intel Xeon).", "r²SCAN single point, with a search for lower states, in our DFT code, 4 runs (128 atoms): 38 to 119 s each on 8 vCPUs (AMD EPYC, Intel Xeon).", "r²SCAN single point of a reference in our DFT code, 2 runs (2 to 12 atoms): 3 to 7 s each on 8 vCPUs (AMD EPYC).", "G₀W₀ of the host in our DFT code (2 atoms): 7 s on 16 vCPUs (AMD EPYC).", "G₀W₀ of a doped supercell in our DFT code, 2 runs (128 atoms): 61 to 96 s each on 16 vCPUs (AMD EPYC, Intel Xeon)."]}